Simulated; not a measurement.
{"formula": "MgCdSe2", "space_group": "Cm", "property": "spin–orbit splittings at the band edges", "method": {"name": "r²SCAN with spin–orbit coupling", "program": "dft", "known_error": "In our tests on 11 semiconductors with no atom heavier than tellurium, r²SCAN's split-off energies were typically 5% under the measured ones (in Carrier and Wei, arXiv:cond-mat/0403409), while its gaps are usually too narrow, and its spin splittings have had only one test against measurement (Sakano et al., arXiv:1205.3005)."}, "notes": ["The bands, and so the gap, were made self-consistent with spin–orbit coupling, with no atom moved.", "The remaining notes are on the crystal's structure and ground state.", "The gap in r²SCAN+rVV10 is typically 20 to 30% too narrow, by our tests."], "structure": {"cell": {"a": 14.108, "b": 4.259, "c": 7.348, "beta": 100.14}, "sites": [["Mg", "2a", 0, 0, 0], ["Mg", "2a", 0.2521, 0, 0.752], ["Cd", "2a", 0.5024, 0, 0.5028], ["Cd", "2a", 0.7501, 0, 0.2446], ["Se", "2a", 0.068, 0, 0.6984], ["Se", "2a", 0.312, 0, 0.4428], ["Se", "2a", 0.5593, 0, 0.1789], ["Se", "2a", 0.8154, 0, 0.9283]], "relaxed_in": "r²SCAN+rVV10", "starting_structure": "a calculated one from the Alexandria database"}, "values": {"r²SCAN_gap_without_the_coupling_eV": 2.08, "r²SCAN_gap_with_the_coupling_eV": 1.98, "valence_top_at": "Γ", "conduction_bottom_at": "Γ", "valence_split_off_energy_eV": 0.36, "valence_spin_splitting_meV": 0, "valence_spin_splitting_coefficient_α_eV_Å": 0.15, "conduction_spin_splitting_meV": 0, "conduction_spin_splitting_coefficient_α_eV_Å": "under 0.05"}, "ground_state": {"method": "r²SCAN+rVV10", "program": "dft", "energy_above_hull_meV_per_atom": 13, "magnetic_order": "none"}, "notes_on_the_results": {"notes": ["Without the coupling, the valence edge at Γ has three levels within 84 meV. With it, the second pair of levels there lies 49 meV lower than the first, and the third 388 meV lower. That fits one threefold level which the crystal field has split, with a split-off energy of 358 meV, though the levels' orbitals weren't examined.", "Without the coupling, the conduction edge isn't a threefold level that lies clear of the other bands, so it gets no split-off energy.", "Spins at the valence edge: the band's two branches lie within 1 meV of each other. Near Γ they part by 2αk, with a linear coefficient α of 0.15 eV Å along [0 1 0] and next to nothing across it. The spins keep mostly to one axis, roughly along [1 0 1]. Their component along it makes up 99% of their squared length, with each direction of k weighted by its splitting squared. Rashba's pattern makes up 52% of the spins' squared length, with the same weights.", "Spins at the conduction edge: the band's two branches lie within 1 meV of each other. Near Γ they have no splitting that is linear in k, or one with a coefficient under 0.05 eV Å. The fit gives about 0.022, which is too small to be resolved here."]}, "run_times": {"this_property": ["r²SCAN single point, 2 runs (8 atoms): 10 s (48 k-points) and 27 s (200 k-points) on 4 vCPUs (AMD EPYC).", "r²SCAN single point with band energies, 2 runs (8 atoms, 48 k-points): 9 s (bands at 5 k-points) and 23 s (bands at 97 k-points) on 4 vCPUs (AMD EPYC).", "r²SCAN+SOC single point with band energies (8 atoms, 48 k-points, with a search for the band edges over many further k-points): 29 s on 16 vCPUs (AMD EPYC).", "Together these used 12 vCPU-minutes."]}}